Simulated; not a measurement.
{"formula": "CuGa2Se3S", "space_group": "P1", "property": "magnetic moments under pressure", "method": {"name": "r²SCAN, from cells of slightly less and more volume with the shape and atoms relaxed, at 0 K", "program": "dft", "known_error": "In our tests of r²SCAN on three strongly magnetic metals, the net moment's fall with pressure was within 12% of the measured one in two of them, but three times too small in YFe₂, and in 29 crystals whose d ln m/d ln V was 1 or more, another meta-GGA found no magnetic order in half, and typically differed by a factor of two in the rest."}, "caution": "The crystal's structure or ground state is in some doubt; see the notes after the results.", "values": {"log_moment_slope_with_log_volume": null, "hydrostatic_bulk_modulus_GPa": 39.6}, "structure": {"cell": {"a": 5.392, "b": 5.442, "c": 6.544, "alpha": 65.7, "beta": 66.46, "gamma": 89.59}, "sites": [["Cu", "1a", 0, 0, 0], ["Ga", "1a", 0.5161, 0.4889, 0.9956], ["Ga", "1a", 0.7598, 0.2405, 0.4863], ["Se", "1a", 0.1405, 0.6268, 0.2567], ["Se", "1a", 0.3732, 0.3842, 0.7294], ["Se", "1a", 0.9122, 0.8587, 0.7307], ["S", "1a", 0.6324, 0.1139, 0.2434]], "relaxed_in": "r²SCAN", "starting_structure": "a calculated one from the Open Quantum Materials Database"}, "ground_state": {"method": "r²SCAN", "program": "dft", "energy_above_hull_meV_per_atom": 63, "magnetic_order": "ferromagnetic", "kind_of_order_is_decided_in_this_method": false}, "notes_on_the_results": {"notes": ["With 2% less and more volume (steps of 0.02 in ln V), and the shape and atoms relaxed, in the same magnetic order, the pressure changes by +0.85 and −0.73 GPa, which is a bulk modulus of 39.6 GPa. Each 1% of volume changes a by 0.46%, b by 0.52% and c by 0.17%, and the angles too.", "The moments are lost when squeezed, so no slope is given. From the squeezed cell to the stretched one, the integral of the spin density's size is 0.000, 0.063 and 0.092 μB per atom.", "The remaining notes are on the crystal's structure and ground state.", "The magnetic order is undecided, since the lowest states are too close to rank with confidence. DFT often gives a metal weak moments that the real one lacks, so this one's may not be real."]}, "run_times": {"this_property": ["r²SCAN relaxation in a fixed cell, 13 runs (7 atoms, 648 k-points, spin-polarised): from 98 s (3 steps) to 3.2 min (4 steps) on 16 vCPUs (AMD EPYC), summing to 28 min."]}}